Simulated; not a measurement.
{"material": "monolayer h-BN on Re(10-10)", "family": "monolayer boron nitride on conductors", "design": {"channel": "h-BN", "contact": "Re", "face": "(10-10)"}, "system": "monolayer h-BN on Re(10-10)", "channel": "h-BN", "contact": "Re", "contact_structure": "hcp", "contact_face": "(10-10)", "method": "One unstrained sheet on a slab of the contact, relaxed in r²SCAN+rVV10 by our DFT code, with 0.1 eV of Gaussian smearing, from a structure that the learned potential PET-MAD had chosen and relaxed. The free sheet's HSE06 band edges, with spin–orbit shifts from r²SCAN in VASP, are placed by the electrostatic potential at the sheet's innermost atoms. The values are the cells' weighted mean.", "check_against_measurements": {"summary": "Against published spectra on nine clean conductors (graphite, and faces of Cu, Ni, Pt, Ir, Rh and Ru, such as those of Fernandez et al.), the hole barriers were all too low, by 0.49 eV on average. The change from one contact to another was 0.40 eV off (root mean square), against 0.93 for predicting no change, or 0.39 against 0.52 without Ni. Rh counts at the upper of its two bands, and Ru at an upper band that was read by eye from a figure of Brugger et al. (2008). With the value that they state, the change is 1.14 eV off, against 1.44. A tenth measured contact gave no result. The other properties, the metallic compounds and the layered conductors but graphite weren't compared. These figures are from single relaxations, with no second start close to the contact.", "properties": {"hole barrier": {"bar": "missed, with an error in a change of 1.14 eV if Ru counts at its source's own value, against a bar of 0.40 and 1.44 for predicting no change, though the least resolved change rests on the 0.40 eV that its upper band gives", "least_change_taken_as_resolved": "0.4 eV"}}}, "known_limit": "A grown sheet's large moiré, with its tightly and loosely bound regions, isn't represented. Free h-BN's calculated conduction edge lies at Γ and near the vacuum level, so it is probably a diffuse state outside the sheet, which a contact would move. It was shifted rigidly all the same. The barrier to the sheet's own band at K is about 0.5 eV higher. The relaxation finds one minimum, from a learned potential's choice, though the sheet may have both a close one and a distant one.", "limits": "This is an ideal, clean and static contact to an undoped sheet, unlike a metal that is evaporated straight onto one. The free sheet's edges are moved rigidly, which leaves out the contact's screening of the gap and the mixing of their states. Barriers read from transistors can be far lower. Only pure Fe, Co and Ni have spin, and no charge density wave is looked for. The sheet can shift one thin slab's work function by up to about 0.3 eV.", "notes": ["a spacing that is marked as unreliable counted the atoms within 0.9 Å of the sheet's lowest, and the one beside it is of its whole lowest plane"], "caution": "Some of these results are doubtful; see the notes after them.", "definitions": "The electron barrier is the sheet's conduction edge less the Fermi level, and the hole barrier the Fermi level less its valence edge. The spacing is between the two facing planes of atoms. The work of separation parts the two without letting either relax.", "free_sheet": {"structure": "honeycomb", "lattice_A": [2.499, 2.499], "ionisation_energy_eV": 6.576, "electron_affinity_eV": 0.955}, "values": {"electron_barrier_eV": 2.4, "hole_barrier_eV": 3.221, "work_function_of_slab_underside_eV": 4.808, "vacuum_level_change_on_adding_sheet_eV": -1.099, "rigid_work_of_separation_J_per_m2": 0.737, "spacing_between_outer_planes_A": 2.926}, "cells": [{"contact_thickness": "8 planes", "contact_strains": [0.0219, -0.0277], "area_A2": 97.38, "weight": 0.5, "values": {"electron_barrier_eV": 2.426, "hole_barrier_eV": 3.195, "work_function_of_slab_underside_eV": 4.81, "vacuum_level_change_on_adding_sheet_eV": -1.075, "rigid_work_of_separation_J_per_m2": 0.746, "spacing_between_outer_planes_A": 2.926}, "largest_force_eV_per_A": 0.034, "structure_from_learned_potential": {"cell_A": [[0.0, 4.329, 0.0], [-22.495, 0.0, 0.0], [0.0, 0.0, 25.306]], "symbols": ["B", "N", "B", "N", "B", "N", "B", "N", "B", "N", "B", "N", "B", "N", "B", "N", "B", "N", "B", "N", "B", "N", "B", "N", "B", "N", "B", "N", "B", "N", "B", "N", "B", "N", "B", "N", "Re", "Re", "Re", "Re", "Re", "Re", "Re", "Re", "Re", "Re", "Re", "Re", "Re", "Re", "Re", "Re", "Re", "Re", "Re", "Re", "Re", "Re", "Re", "Re", "Re", "Re", "Re", "Re", "Re", "Re", "Re", "Re", "Re", "Re", "Re", "Re", "Re", "Re", "Re", "Re", "Re", "Re", "Re", "Re", "Re", "Re", "Re", "Re", "Re", "Re", "Re", "Re", "Re", "Re", "Re", "Re", "Re", "Re", "Re", "Re", "Re", "Re", "Re", "Re"], "positions_A": [[-34.431, 2.698, 17.352], [-34.383, 4.158, 17.185], [-35.662, 4.892, 17.055], [-35.694, 6.324, 17.291], [-32.002, 2.715, 17.992], [-32.008, 4.158, 18.002], [-33.187, 4.886, 17.623], [-33.225, 6.322, 17.713], [-29.529, 2.718, 18.268], [-29.529, 4.158, 18.306], [-30.773, 4.884, 18.219], [-30.778, 6.328, 18.229], [-27.058, 2.715, 17.964], [-27.053, 4.157, 17.972], [-28.286, 4.884, 18.196], [-28.28, 6.328, 18.207], [-24.626, 2.698, 17.338], [-24.671, 4.158, 17.179], [-25.872, 4.885, 17.599], [-25.833, 6.321, 17.69], [-22.102, 2.693, 17.119], [-22.128, 4.151, 17.028], [-23.392, 4.892, 17.052], [-23.361, 6.324, 17.285], [-19.556, 2.693, 17.068], [-19.565, 4.148, 17.0], [-20.841, 4.89, 16.91], [-20.829, 6.328, 17.182], [-17.004, 2.693, 17.069], [-16.994, 4.148, 16.999], [-18.28, 4.887, 16.85], [-18.28, 6.329, 17.135], [-14.459, 2.692, 17.124], [-14.431, 4.151, 17.03], [-15.718, 4.89, 16.907], [-15.73, 6.328, 17.183], [0.061, 0.009, 14.775], [-2.749, -0.006, 14.825], [-5.608, 0.004, 14.698], [-8.451, 0.002, 14.699], [-11.304, -0.007, 14.825], [-14.114, 0.009, 14.777], [-16.891, 0.018, 14.758], [-19.657, 0.018, 14.758], [-21.087, 2.161, 14.025], [-1.401, 2.16, 14.043], [-4.202, 2.166, 14.076], [-7.035, 2.17, 14.091], [-9.868, 2.168, 14.079], [-12.665, 2.161, 14.044], [-15.473, 2.161, 14.025], [-18.28, 2.163, 14.025], [-21.089, 0.0, 12.476], [-1.406, 0.0, 12.476], [-4.218, 0.0, 12.476], [-7.03, 0.0, 12.476], [-9.842, 0.0, 12.476], [-12.653, 0.0, 12.476], [-15.465, 0.0, 12.476], [-18.277, 0.0, 12.476], [-19.683, 2.165, 11.696], [0.0, 2.165, 11.696], [-2.812, 2.165, 11.696], [-5.624, 2.165, 11.696], [-8.436, 2.165, 11.696], [-11.247, 2.165, 11.696], [-14.059, 2.165, 11.696], [-16.871, 2.165, 11.696], [-19.683, 0.0, 10.046], [0.0, 0.0, 10.046], [-2.812, 0.0, 10.046], [-5.624, 0.0, 10.046], [-8.436, 0.0, 10.046], [-11.247, 0.0, 10.046], [-14.059, 0.0, 10.046], [-16.871, 0.0, 10.046], [-18.277, 2.165, 9.233], [-21.089, 2.165, 9.233], [-1.406, 2.165, 9.233], [-4.218, 2.165, 9.233], [-7.03, 2.165, 9.233], [-9.842, 2.165, 9.233], [-12.653, 2.165, 9.233], [-15.465, 2.165, 9.233], [-18.277, 0.0, 7.646], [-21.089, 0.0, 7.646], [-1.406, 0.0, 7.646], [-4.218, 0.0, 7.646], [-7.03, 0.0, 7.646], [-9.842, 0.0, 7.646], [-12.653, 0.0, 7.646], [-15.465, 0.0, 7.646], [-16.871, 2.165, 7.0], [-19.683, 2.165, 7.0], [0.0, 2.165, 7.0], [-2.812, 2.165, 7.0], [-5.624, 2.165, 7.0], [-8.436, 2.165, 7.0], [-11.247, 2.165, 7.0], [-14.059, 2.165, 7.0]]}, "structure_after_dft": {"cell_A": [[0.0, 4.329, 0.0], [-22.495, 0.0, 0.0], [0.0, 0.0, 25.306]], "symbols": ["B", "N", "B", "N", "B", "N", "B", "N", "B", "N", "B", "N", "B", "N", "B", "N", "B", "N", "B", "N", "B", "N", "B", "N", "B", "N", "B", "N", "B", "N", "B", "N", "B", "N", "B", "N", "Re", "Re", "Re", "Re", "Re", "Re", "Re", "Re", "Re", "Re", "Re", "Re", "Re", "Re", "Re", "Re", "Re", "Re", "Re", "Re", "Re", "Re", "Re", "Re", "Re", "Re", "Re", "Re", "Re", "Re", "Re", "Re", "Re", "Re", "Re", "Re", "Re", "Re", "Re", "Re", "Re", "Re", "Re", "Re", "Re", "Re", "Re", "Re", "Re", "Re", "Re", "Re", "Re", "Re", "Re", "Re", "Re", "Re", "Re", "Re", "Re", "Re", "Re", "Re"], "positions_A": [[-34.522, 2.753, 17.757], [-34.51, 4.201, 17.713], [-35.731, 4.933, 17.468], [-35.769, 6.368, 17.596], [-32.045, 2.757, 18.097], [-32.044, 4.202, 18.106], [-33.277, 4.927, 17.94], [-33.293, 6.367, 17.986], [-29.551, 2.758, 18.197], [-29.551, 4.202, 18.212], [-30.797, 4.926, 18.179], [-30.801, 6.367, 18.202], [-27.059, 2.757, 18.048], [-27.06, 4.201, 18.052], [-28.306, 4.926, 18.153], [-28.3, 6.367, 18.178], [-24.583, 2.752, 17.686], [-24.598, 4.201, 17.621], [-25.83, 4.928, 17.867], [-25.811, 6.367, 17.922], [-22.096, 2.744, 17.288], [-22.132, 4.2, 17.116], [-23.37, 4.934, 17.402], [-23.331, 6.368, 17.544], [-19.567, 2.742, 17.133], [-19.579, 4.198, 16.977], [-20.858, 4.94, 16.99], [-20.831, 6.375, 17.26], [-17.029, 2.742, 17.142], [-17.013, 4.199, 16.983], [-18.296, 4.94, 16.903], [-18.298, 6.377, 17.196], [-14.504, 2.746, 17.324], [-14.466, 4.201, 17.153], [-15.736, 4.939, 17.021], [-15.767, 6.374, 17.28], [0.034, 0.002, 14.708], [-2.79, -0.006, 14.662], [-5.618, -0.004, 14.649], [-8.44, -0.004, 14.649], [-11.267, -0.006, 14.656], [-14.095, 0.0, 14.711], [-16.891, 0.016, 14.691], [-19.669, 0.017, 14.69], [-21.078, 2.158, 13.938], [-1.378, 2.155, 13.967], [-4.191, 2.159, 13.994], [-7.027, 2.16, 14.003], [-9.866, 2.159, 13.996], [-12.683, 2.156, 13.972], [-15.479, 2.158, 13.94], [-18.278, 2.158, 13.927], [-21.089, 0.0, 12.386], [-1.406, 0.0, 12.386], [-4.218, 0.0, 12.386], [-7.03, 0.0, 12.386], [-9.842, 0.0, 12.386], [-12.653, 0.0, 12.386], [-15.465, 0.0, 12.386], [-18.277, 0.0, 12.386], [-19.683, 2.165, 11.621], [0.0, 2.165, 11.621], [-2.812, 2.165, 11.621], [-5.624, 2.165, 11.621], [-8.436, 2.165, 11.621], [-11.247, 2.165, 11.621], [-14.059, 2.165, 11.621], [-16.871, 2.165, 11.621], [-19.683, 0.0, 9.972], [0.0, 0.0, 9.972], [-2.812, 0.0, 9.972], [-5.624, 0.0, 9.972], [-8.436, 0.0, 9.972], [-11.247, 0.0, 9.972], [-14.059, 0.0, 9.972], [-16.871, 0.0, 9.972], [-18.277, 2.165, 9.215], [-21.089, 2.165, 9.215], [-1.406, 2.165, 9.215], [-4.218, 2.165, 9.215], [-7.03, 2.165, 9.215], [-9.842, 2.165, 9.215], [-12.653, 2.165, 9.215], [-15.465, 2.165, 9.215], [-18.277, 0.0, 7.605], [-21.089, 0.0, 7.605], [-1.406, 0.0, 7.605], [-4.218, 0.0, 7.605], [-7.03, 0.0, 7.605], [-9.842, 0.0, 7.605], [-12.653, 0.0, 7.605], [-15.465, 0.0, 7.605], [-16.871, 2.165, 6.95], [-19.683, 2.165, 6.95], [0.0, 2.165, 6.95], [-2.812, 2.165, 6.95], [-5.624, 2.165, 6.95], [-8.436, 2.165, 6.95], [-11.247, 2.165, 6.95], [-14.059, 2.165, 6.95]]}}, {"contact_thickness": "10 planes", "contact_strains": [0.0219, -0.0277], "area_A2": 97.38, "weight": 0.5, "values": {"electron_barrier_eV": 2.373, "hole_barrier_eV": 3.248, "work_function_of_slab_underside_eV": 4.806, "vacuum_level_change_on_adding_sheet_eV": -1.123, "rigid_work_of_separation_J_per_m2": 0.728, "spacing_between_outer_planes_A": 2.927}, "largest_force_eV_per_A": 0.036, "structure_from_learned_potential": {"cell_A": [[0.0, 4.329, 0.0], [-22.495, 0.0, 0.0], [0.0, 0.0, 27.713]], "symbols": ["B", "N", "B", "N", "B", "N", "B", "N", "B", "N", "B", "N", "B", "N", "B", "N", "B", "N", "B", "N", "B", "N", "B", "N", "B", "N", "B", "N", "B", "N", "B", "N", "B", "N", "B", "N", "Re", "Re", "Re", "Re", "Re", "Re", "Re", "Re", "Re", "Re", "Re", "Re", "Re", "Re", "Re", "Re", "Re", "Re", "Re", "Re", "Re", "Re", "Re", "Re", "Re", "Re", "Re", "Re", "Re", "Re", "Re", "Re", "Re", "Re", "Re", "Re", "Re", "Re", "Re", "Re", "Re", "Re", "Re", "Re", "Re", "Re", "Re", "Re", "Re", "Re", "Re", "Re", "Re", "Re", "Re", "Re", "Re", "Re", "Re", "Re", "Re", "Re", "Re", "Re", "Re", "Re", "Re", "Re", "Re", "Re", "Re", "Re", "Re", "Re", "Re", "Re", "Re", "Re", "Re", "Re"], "positions_A": [[-36.425, 2.685, 19.482], [-36.435, 4.14, 19.405], [-37.711, 4.882, 19.316], [-37.699, 6.32, 19.593], [-33.874, 2.684, 19.485], [-33.864, 4.14, 19.406], [-35.15, 4.88, 19.262], [-35.149, 6.321, 19.552], [-31.329, 2.684, 19.533], [-31.302, 4.142, 19.435], [-32.588, 4.882, 19.316], [-32.6, 6.32, 19.596], [-28.805, 2.688, 19.749], [-28.758, 4.148, 19.583], [-30.037, 4.882, 19.455], [-30.069, 6.315, 19.695], [-26.375, 2.704, 20.386], [-26.38, 4.147, 20.395], [-27.56, 4.875, 20.017], [-27.598, 6.311, 20.105], [-23.903, 2.707, 20.675], [-23.903, 4.147, 20.713], [-25.147, 4.873, 20.618], [-25.152, 6.316, 20.628], [-21.432, 2.704, 20.373], [-21.427, 4.147, 20.382], [-22.66, 4.873, 20.607], [-22.654, 6.316, 20.618], [-19.001, 2.688, 19.744], [-19.046, 4.148, 19.584], [-20.247, 4.875, 20.007], [-20.208, 6.311, 20.095], [-16.476, 2.684, 19.53], [-16.503, 4.142, 19.435], [-17.767, 4.883, 19.46], [-17.736, 6.315, 19.694], [0.016, 0.003, 17.1], [-2.828, 0.002, 17.1], [-5.682, -0.007, 17.229], [-8.492, 0.01, 17.182], [-11.268, 0.02, 17.164], [-14.032, 0.021, 17.164], [-16.808, 0.01, 17.181], [-19.619, -0.006, 17.228], [-21.075, 2.166, 16.476], [-1.412, 2.169, 16.49], [-4.244, 2.167, 16.478], [-7.042, 2.161, 16.443], [-9.85, 2.162, 16.424], [-12.656, 2.164, 16.424], [-15.463, 2.162, 16.424], [-18.273, 2.16, 16.443], [-21.089, 0.0, 14.88], [-1.406, 0.0, 14.88], [-4.218, 0.0, 14.88], [-7.03, 0.0, 14.88], [-9.842, 0.0, 14.88], [-12.653, 0.0, 14.88], [-15.465, 0.0, 14.88], [-18.277, 0.0, 14.88], [-19.683, 2.165, 14.086], [0.0, 2.165, 14.086], [-2.812, 2.165, 14.086], [-5.624, 2.165, 14.086], [-8.436, 2.165, 14.086], [-11.247, 2.165, 14.086], [-14.059, 2.165, 14.086], [-16.871, 2.165, 14.086], [-19.683, 0.0, 12.452], [0.0, 0.0, 12.452], [-2.812, 0.0, 12.452], [-5.624, 0.0, 12.452], [-8.436, 0.0, 12.452], [-11.247, 0.0, 12.452], [-14.059, 0.0, 12.452], [-16.871, 0.0, 12.452], [-18.277, 2.165, 11.678], [-21.089, 2.165, 11.678], [-1.406, 2.165, 11.678], [-4.218, 2.165, 11.678], [-7.03, 2.165, 11.678], [-9.842, 2.165, 11.678], [-12.653, 2.165, 11.678], [-15.465, 2.165, 11.678], [-18.277, 0.0, 10.051], [-21.089, 0.0, 10.051], [-1.406, 0.0, 10.051], [-4.218, 0.0, 10.051], [-7.03, 0.0, 10.051], [-9.842, 0.0, 10.051], [-12.653, 0.0, 10.051], [-15.465, 0.0, 10.051], [-16.871, 2.165, 9.235], [-19.683, 2.165, 9.235], [0.0, 2.165, 9.235], [-2.812, 2.165, 9.235], [-5.624, 2.165, 9.235], [-8.436, 2.165, 9.235], [-11.247, 2.165, 9.235], [-14.059, 2.165, 9.235], [-16.871, 0.0, 7.645], [-19.683, 0.0, 7.645], [0.0, 0.0, 7.645], [-2.812, 0.0, 7.645], [-5.624, 0.0, 7.645], [-8.436, 0.0, 7.645], [-11.247, 0.0, 7.645], [-14.059, 0.0, 7.645], [-15.465, 2.165, 7.0], [-18.277, 2.165, 7.0], [-21.089, 2.165, 7.0], [-1.406, 2.165, 7.0], [-4.218, 2.165, 7.0], [-7.03, 2.165, 7.0], [-9.842, 2.165, 7.0], [-12.653, 2.165, 7.0]]}, "structure_after_dft": {"cell_A": [[0.0, 4.329, 0.0], [-22.495, 0.0, 0.0], [0.0, 0.0, 27.713]], "symbols": ["B", "N", "B", "N", "B", "N", "B", "N", "B", "N", "B", "N", "B", "N", "B", "N", "B", "N", "B", "N", "B", "N", "B", "N", "B", "N", "B", "N", "B", "N", "B", "N", "B", "N", "B", "N", "Re", "Re", "Re", "Re", "Re", "Re", "Re", "Re", "Re", "Re", "Re", "Re", "Re", "Re", "Re", "Re", "Re", "Re", "Re", "Re", "Re", "Re", "Re", "Re", "Re", "Re", "Re", "Re", "Re", "Re", "Re", "Re", "Re", "Re", "Re", "Re", "Re", "Re", "Re", "Re", "Re", "Re", "Re", "Re", "Re", "Re", "Re", "Re", "Re", "Re", "Re", "Re", "Re", "Re", "Re", "Re", "Re", "Re", "Re", "Re", "Re", "Re", "Re", "Re", "Re", "Re", "Re", "Re", "Re", "Re", "Re", "Re", "Re", "Re", "Re", "Re", "Re", "Re", "Re", "Re"], "positions_A": [[-36.435, 2.761, 19.539], [-36.447, 4.218, 19.385], [-37.724, 4.959, 19.412], [-37.698, 6.394, 19.673], [-33.898, 2.761, 19.546], [-33.882, 4.219, 19.391], [-35.164, 4.959, 19.315], [-35.166, 6.396, 19.603], [-31.373, 2.765, 19.731], [-31.337, 4.221, 19.562], [-32.607, 4.959, 19.438], [-32.636, 6.393, 19.69], [-28.896, 2.773, 20.163], [-28.886, 4.221, 20.122], [-30.107, 4.952, 19.881], [-30.144, 6.388, 20.004], [-26.417, 2.778, 20.494], [-26.417, 4.223, 20.503], [-27.65, 4.948, 20.341], [-27.666, 6.388, 20.385], [-23.923, 2.779, 20.597], [-23.923, 4.223, 20.612], [-25.169, 4.948, 20.577], [-25.173, 6.388, 20.6], [-21.43, 2.778, 20.457], [-21.431, 4.222, 20.462], [-22.678, 4.948, 20.557], [-22.672, 6.388, 20.58], [-18.952, 2.772, 20.107], [-18.966, 4.221, 20.048], [-20.2, 4.948, 20.284], [-20.181, 6.388, 20.336], [-16.467, 2.764, 19.703], [-16.502, 4.22, 19.532], [-17.738, 4.953, 19.826], [-17.701, 6.388, 19.963], [-0.0, -0.003, 17.065], [-2.813, -0.003, 17.065], [-5.631, -0.006, 17.066], [-8.461, -0.002, 17.114], [-11.263, 0.014, 17.093], [-14.048, 0.015, 17.092], [-16.847, 0.0, 17.112], [-19.674, -0.006, 17.071], [-21.065, 2.161, 16.39], [-1.404, 2.162, 16.396], [-4.239, 2.161, 16.391], [-7.058, 2.159, 16.373], [-9.856, 2.162, 16.343], [-12.654, 2.162, 16.331], [-15.452, 2.163, 16.341], [-18.25, 2.159, 16.37], [-21.089, 0.0, 14.793], [-1.406, 0.0, 14.793], [-4.218, 0.0, 14.793], [-7.03, 0.0, 14.793], [-9.842, 0.0, 14.793], [-12.653, 0.0, 14.793], [-15.465, 0.0, 14.793], [-18.277, 0.0, 14.793], [-19.683, 2.165, 14.019], [0.0, 2.165, 14.019], [-2.812, 2.165, 14.019], [-5.624, 2.165, 14.019], [-8.436, 2.165, 14.019], [-11.247, 2.165, 14.019], [-14.059, 2.165, 14.019], [-16.871, 2.165, 14.019], [-19.683, 0.0, 12.398], [0.0, 0.0, 12.398], [-2.812, 0.0, 12.398], [-5.624, 0.0, 12.398], [-8.436, 0.0, 12.398], [-11.247, 0.0, 12.398], [-14.059, 0.0, 12.398], [-16.871, 0.0, 12.398], [-18.277, 2.165, 11.628], [-21.089, 2.165, 11.628], [-1.406, 2.165, 11.628], [-4.218, 2.165, 11.628], [-7.03, 2.165, 11.628], [-9.842, 2.165, 11.628], [-12.653, 2.165, 11.628], [-15.465, 2.165, 11.628], [-18.277, 0.0, 9.999], [-21.089, 0.0, 9.999], [-1.406, 0.0, 9.999], [-4.218, 0.0, 9.999], [-7.03, 0.0, 9.999], [-9.842, 0.0, 9.999], [-12.653, 0.0, 9.999], [-15.465, 0.0, 9.999], [-16.871, 2.165, 9.235], [-19.683, 2.165, 9.235], [0.0, 2.165, 9.235], [-2.812, 2.165, 9.235], [-5.624, 2.165, 9.235], [-8.436, 2.165, 9.235], [-11.247, 2.165, 9.235], [-14.059, 2.165, 9.235], [-16.871, 0.0, 7.633], [-19.683, 0.0, 7.633], [0.0, 0.0, 7.633], [-2.812, 0.0, 7.633], [-5.624, 0.0, 7.633], [-8.436, 0.0, 7.633], [-11.247, 0.0, 7.633], [-14.059, 0.0, 7.633], [-15.465, 2.165, 6.965], [-18.277, 2.165, 6.965], [-21.089, 2.165, 6.965], [-1.406, 2.165, 6.965], [-4.218, 2.165, 6.965], [-7.03, 2.165, 6.965], [-9.842, 2.165, 6.965], [-12.653, 2.165, 6.965]]}}], "notes_on_the_results": {"notes": ["in the first cell, the atoms of the sheet's lowest plane differ in height by 1.3 Å, so the barriers are means over unlike places", "in the second cell, the atoms of the sheet's lowest plane differ in height by 1.3 Å, so the barriers are means over unlike places", "some of the sheet's atoms lie about a bond's length from the contact's, so mixed states may lie in its gap"]}, "run_times": ["starting structure from the learned potential PET-MAD, 2 runs (100 to 116 atoms): 139 to 141 s each on 16 vCPUs (AMD EPYC).", "r²SCAN+rVV10 relaxation in our DFT code, 2 runs (100 to 116 atoms): 871 to 1,012 s each on 60 vCPUs (AMD EPYC).", "r²SCAN+rVV10 single point in our DFT code, 2 runs (100 to 116 atoms): 150 to 174 s each on 60 vCPUs (AMD EPYC).", "r²SCAN+rVV10 single points on the whole and its two parts in our DFT code, 2 runs (100 to 116 atoms): 158 to 508 s each on 60 vCPUs (AMD EPYC)."]}